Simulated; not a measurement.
{"formula": "PaHBr2", "space_group": "P6_3/mmc", "property": "optical response and colour of a metal", "method": {"name": "r²SCAN+rVV10", "program": "dft", "known_error": "In our tests on 21 metals, its reflectance near 633 nm missed the measured one by 4 percentage points in the median, but by 19 to 28 in copper, TiN and AuAl₂, and in an earlier test by 38 in VN."}, "notes": ["The spectrum is that of independent particles, without local fields or spin–orbit coupling. The free electrons' damping isn't calculated, but taken as 0.1 eV. The transitions between bands are smeared by 0.1 eV, and their lifetimes, which would smooth peaks and dips, are left out.", "A reflectance is a flat surface's at normal incidence, and the colour is that of its mirror reflection in daylight. They and ε are means over polarisations. The film is free-standing and has that mean ε, and the sunlight is AM1.5G. The sphere is far smaller than the wavelength, and a value for a range is a mean over photon energy. The dip is the lowest clear local minimum from 390 to 750 nm, and its place is only rough.", "These are the figures of the magnetic order that is given, and can change much with that order. The plasma energy and colour can be far off if the moments are false. Correlation, which makes the electrons of a narrow f band heavier, is left out, so the real plasma energies are probably lower. Local fields would change ε most for light polarised perpendicular to its layers. r²SCAN+rVV10 misplaces the f levels of Pa, so the transitions from or to them are unreliable.", "The remaining notes are on the crystal's structure and ground state.", "Few compounds of Pa have been made, so a missing competing phase is likelier than usual.", "A partly filled 5f shell has several states in r²SCAN, and a calculation can end in one that is up to 0.1 eV per atom above the lowest, with another gap and another ranking of the magnetic orders. In our tests, r²SCAN's volumes for metals with moments on uranium, plutonium or americium ran from 6% too small to 15% too large.", "The ground state's moments on protactinium are the spins alone, without the orbital moments that spin–orbit coupling brings. The real moments on protactinium, and their order, may be quite different, and in many such metals they vanish.", "DFT can miss strong correlation in the 5f bands of protactinium, so the real states at the Fermi level may be quite different.", "Without a U, r²SCAN+rVV10 can turn an insulating oxide or halide with moments into a metal.", "r²SCAN+rVV10 can give a metal moments that are too large, or that the real one lacks, and can choose the wrong order."], "caution": "Some of these results are doubtful; see the notes after them.", "values": {"unscreened_plasma_energy_of_free_electrons_eV": null, "polarisation_of_plasmon_and_onset": "none, as they are those of the mean ε", "lowest_plasmon_eV": null, "interband_onset_eV": null, "reflectance_percent": {"450 nm": 12, "550 nm": 8, "633 nm": 8, "650 nm": 9}, "permittivity_at_633_nm": {"ε1": 2.5, "ε2": 1.2}, "dip_in_reflectance": {"wavelength_nm": 560, "reflectance_percent": 7}, "interband_ε2": {"0.5 eV": 8.9, "0.75 eV": 8.8, "1 eV": 14, "1.25 eV": 7.1, "1.5 eV": 2.2, "2 eV": 1.2, "3 eV": 0.6, "5 eV": 1.8}, "colour_CIELAB": {"L*": 35, "a*": 3, "b*": -11, "C*": 11}, "sunlight_absorbed_by_an_opaque_piece_percent": 76, "daylight_through_a_10_nm_film_percent": 92, "width_of_hyperbolic_range_eV": 0.07, "absorption_of_a_small_sphere_in_water_um2_per_um3": {"400 to 700 nm": 4.3, "700 to 1350 nm": 14}, "mean_interband_ε2_from_800_to_2500_nm": 8.6}, "structure": {"cell": {"a": 3.853, "c": 14.428}, "sites": [["Pa", "2b", 0, 0, 0.25], ["H", "2c", "1/3", "2/3", 0.25], ["Br", "4f", "1/3", "2/3", 0.6083]], "relaxed_in": "r²SCAN+rVV10", "starting_structure": "a calculated one from the Open Quantum Materials Database"}, "ground_state": {"method": "r²SCAN+rVV10", "program": "dft", "energy_above_hull_meV_per_atom": 0, "magnetic_order": "ferromagnetic", "kind_of_order_is_decided_in_this_method": false}, "notes_on_the_results": {"notes": ["In this method it is a semimetal, whose few free carriers depend on how the Fermi level is smeared. Their plasma energy comes out about 0.3 eV (0.3 across c and 0.0 along c), which is too rough to count as a value, and the plasmon gets none either.", "Up to 8 eV, the mean ε₂ of the transitions between bands has local peaks of 16 at 1.0 eV, 0.65 at 3.1 eV and 7.0 at 5.7 eV. It is already over 1 at 0.3 eV, the lowest energy that is looked at, so no onset is given. But it falls under 1 higher up. Counting only energies below 5 eV, it stays there longest from 2.10 eV, and that stretch ends at 4.89 eV.", "At 633 nm, depending on the polarisation, it reflects 6% across c and 13% along c, a contrast of 6 points by the unrounded values.", "Between 0.5 and 5 eV, a small sphere of it in water absorbs with its most prominent peak at 1.52 eV, where its cross-section for each volume is 39 μm² per μm³ and ε is −2.5 + 2.4i for the polarisation that absorbs most. The sphere's plasmon needs ε₁ near −3.5 and a small ε₂.", "From 1.46 eV to 1.53 eV the crystal is hyperbolic: ε₁ is negative for one polarisation and positive for another, and in both larger in size than ε₂. The loss matters least at 1.52 eV, where ε is −2.5 + 2.4i across c and 5.2 + 1.1i along c. Its lower end is set by the negative ε₁, and just beyond it ε is −3.7 + 3.7i across c. Its upper end is set by the negative ε₁, and just beyond it ε is −2.1 + 2.2i across c.", "The remaining notes are on the crystal's structure and ground state.", "The magnetic order is undecided, since the lowest states are too close to rank with confidence."]}, "run_times": {"this_property": ["r²SCAN+rVV10 single point with independent-particle optics (8 atoms, 676 k-points, 77 empty bands, k·p interpolation between the k-points, spin-polarised): 5.7 min on 16 vCPUs (AMD EPYC)."]}}